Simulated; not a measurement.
{"property": "core-level binding energies and their shifts (XPS)", "surface": "bare Ru(0001)", "species": "What this step leaves on the surface.", "step": "Dissociative adsorption, on bare Ru(0001): Ru(EtCp)₂ dissociates at a C–H bond of an ethyl's CH₃", "equation": "Ru(EtCp)₂ → C₁₄H₁₇Ru* + H*", "notation": "A star marks what is bound to the surface. EtCp is ethylcyclopentadienyl.", "molecules": ["Ru(EtCp)₂, bis(ethylcyclopentadienyl)ruthenium"], "structure_from": "r²SCAN+rVV10 in our DFT code relaxed it, after a search with a learned potential. In that functional the step's energy is -1.80 eV, where a negative one is downhill. That doesn't show that the step occurs, and the product may have lower forms.", "series": ["Core levels after a step on several surfaces: Ru(EtCp)₂ dissociates at a C–H bond of an ethyl's CH₃, changing the surface"], "slab": "The slab was cut from the bulk crystal, with 4 atomic layers. The lowest 2 are held at the bulk's places. Here its cell has 65 Ru, 14 C and 18 H in all, on 1.01 nm², which makes 0.99 of the added species per nm².", "definition": "A binding energy is the energy that takes one electron out of that atom's core shell, with the other electrons relaxed and the nuclei held, as in the main line of an X-ray photoelectron spectrum (XPS). It counts from the Fermi level. For a shift from a gas, the clean face's work function is added. A shift is this line less the other, so that a positive one is a higher binding energy. Its initial-state part is the change in the depth of the shell's Kohn–Sham level without a hole, and its final-state part is the rest, which is negative where the hole is better screened. Satellites, multiplets and vibrations are left out.", "method": "Plane-wave PAW DFT in VASP 6.6.1, in r²SCAN, RPBE and PBEsol, all on that one structure, with a cutoff of 450 eV, real-space projectors, Gaussian smearing of 0.15 eV, a shifted 3×3 mesh, and the Coulomb kernel cut off across the vacuum. The PAW files are Ru, C and H. Each energy is the difference of two self-consistent total energies, with and without the hole (ΔSCF). The hole is spherical and has no spin, and the rest of the core is frozen. The runs have no spin. The electron goes to the Fermi level. Our own classical correction, for a charge and its mirror image with the calculated dipole, takes out the repulsion of the hole's periodic images. Charges are Bader's, from critic2, and count the hole's own. They're only a rough guide to a shift, since a hole makes its atom's basin swell, and the border between two atoms of one element moves easily. So a species' gain of Bader electrons overstates what the hole draws from the slab, most of all where its atom is bonded to the surface. A bond here is a distance within about 0.4 Å of the sum of two covalent radii.", "scale": "The calculation gives only differences, so each functional is made to match one measured line of each element, which no shift depends on: Ru 3d5/2 at 280 eV from the Fermi level in ruthenium (as given by the X-Ray Data Booklet); C 1s at 290.84 eV in CH4 gas (as given by Wang and Chong, 2025).", "known_errors": "Our lab check was on faces of metals, clean and with atoms or small molecules. r²SCAN missed 19 measured shifts of the substrate's own top atoms by 0.07 eV on average, or 20% of their mean size (RPBE by 0.06 eV and PBEsol by 0.06 eV), and by 0.1 at most, and had the right sign in 15 of the 15 of 0.2 eV or more. It missed 34 binding energies by 0.20 eV on average, or 0.05% (RPBE by 0.26 eV and PBEsol by 0.27 eV), and by 0.7 at most. In a change of those from one species or surface to another it missed by 0.29 eV, or 23% of the changes' mean size. That met our own marks. It had no case like this one, with such a species on this sort of substrate, so these values' errors may be larger. A transition metal's own line in a compound is less sure: r²SCAN missed 6 measured shifts of Ti, Cr, Fe and Co between gases by 0.45 eV on average, or 18% (HSE06 by 0.30 eV). On the molecules by which we chose the PAW files, r²SCAN's shifts differed on average from those of all-electron PySCF, whose whole core relaxes, by 0.34 eV for Ru (5%; 3 molecules; 0.07 eV in the final-state part alone) and 0.05 eV for C (1%; 10 molecules; 0.03 eV in the final-state part alone). In tests on Al, Cu or Ru, a line moved by 0.02 eV on average and 0.07 at most with the holes twice as far apart, at the same coverage (6 holes, in PBEsol); by 0.01 eV on average and 0.02 at most with a finer k-mesh (6 holes, in PBEsol); by 0.04 eV on average and 0.14 at most with a cutoff of 600 eV and exact projectors (6 holes, in r²SCAN). At the top of a tall species the holes' distance moved one by 0.11 eV. No thicker slab of a metal was tested. No shift of a surface species from a free molecule was checked against measurements, and such a one also has the error of the face's vacuum level. The lines are for this coverage, and include the field of the species in the other cells. In three PBEsol tests outside metals, a quarter of the coverage moved a line by 0.14 to 0.37 eV, or 14 to 27% of the species' change to the vacuum level. A line also depends on its structure: bonds 0.02 Å shorter moved one molecule's Hf 4f by 0.22 eV.", "substrate": {"about": "Its own lines are of a hole in a supercell of 96 atoms of the bulk crystal, at the slab's calculated lattice. The scales' crystals have lattices of their own, so even a pure metal's line can differ a little from the one that sets its scale.", "binding_energy_eV": {"Ru 3d5/2": {"r²SCAN": 279.99, "RPBE": 280.0, "PBEsol": 279.99}}, "clean_face's_work_function_eV": {"r²SCAN": 5.05, "RPBE": 4.87, "PBEsol": 5.17}, "work_function_with_the_species_in_r²SCAN_eV": 3.21}, "lines": [{"line": "Ru 3d5/2", "atom": "Ru1", "which_is": "Ru in C14H17Ru, bonded to 10 C", "atoms_like_it_with_itself": 1, "bond_lengths_ang": {"C": "2.17 to 2.21"}, "height_over_the_clean_face's_outermost_heavy_atom_ang": 4.2, "doubt": "The hole draws much of an electron from the slab, although it lies over 4 Å above the surface. That state may be weak in a spectrum, whose main line would then lie higher.", "binding_energy_eV": {"r²SCAN": 280.44, "RPBE": 280.32, "PBEsol": 280.25}, "shifts": [{"from": "the substrate's own line", "eV": {"r²SCAN": 0.44, "RPBE": 0.32, "PBEsol": 0.26}, "initial-state_part_in_r²SCAN_eV": -0.4, "final-state_part_in_r²SCAN_eV": 0.84}, {"from": "free Ru(EtCp)2's Ru bonded to 10 C", "eV": {"r²SCAN": 0.0, "RPBE": -0.18, "PBEsol": 0.0}, "initial-state_part_in_r²SCAN_eV": 2.23, "final-state_part_in_r²SCAN_eV": -2.23}], "in_r²SCAN": {"bader_charge_without_and_with_the_hole_e": [0.61, 0.33], "species'_gain_of_bader_electrons_with_the_hole": 0.83, "correction_for_the_hole's_images_already_included_eV": -0.01}}, {"line": "C 1s", "atom": "C2", "which_is": "C in C14H17Ru, bonded to 2 H and C, and to 2 Ru of the surface", "atoms_like_it_with_itself": 1, "bond_lengths_ang": {"H": [1.11, 1.16], "C": [1.54], "surface Ru": [2.16, 2.36]}, "height_over_the_clean_face's_outermost_heavy_atom_ang": 1.8, "binding_energy_eV": {"r²SCAN": 284.24, "RPBE": 284.29, "PBEsol": 284.38}, "shifts": [{"from": "free Ru(EtCp)2's C bonded to 3 H and C", "eV": {"r²SCAN": -0.99, "RPBE": -1.06, "PBEsol": -0.73}, "initial-state_part_in_r²SCAN_eV": 2.54, "final-state_part_in_r²SCAN_eV": -3.53}], "in_r²SCAN": {"bader_charge_without_and_with_the_hole_e": [-0.25, -1.04], "species'_gain_of_bader_electrons_with_the_hole": 0.75, "correction_for_the_hole's_images_already_included_eV": 0.0}}, {"line": "C 1s", "atom": "C3", "which_is": "C in C14H17Ru, bonded to H, 2 C and Ru, and to 2 Ru of the surface", "atoms_like_it_with_itself": 1, "bond_lengths_ang": {"H": [1.09], "C": [1.46, 1.46], "Ru": [2.21], "surface Ru": [2.61, 2.62]}, "height_over_the_clean_face's_outermost_heavy_atom_ang": 2.2, "binding_energy_eV": {"r²SCAN": 285.45, "RPBE": 285.41, "PBEsol": 285.48}, "shifts": [{"from": "free Ru(EtCp)2's C bonded to H, 2 C and Ru (the mean of 4 such atoms, at 289.87 eV in r²SCAN)", "eV": {"r²SCAN": 0.63, "RPBE": 0.48, "PBEsol": 0.66}, "initial-state_part_in_r²SCAN_eV": 2.97, "final-state_part_in_r²SCAN_eV": -2.34}], "in_r²SCAN": {"bader_charge_without_and_with_the_hole_e": [-0.24, -1.2], "species'_gain_of_bader_electrons_with_the_hole": 0.69, "correction_for_the_hole's_images_already_included_eV": -0.01}}, {"line": "C 1s", "atom": "C4", "which_is": "C in C14H17Ru, bonded to H, 2 C and Ru, and to Ru of the surface", "atoms_like_it_with_itself": 2, "bond_lengths_ang": {"H": [1.08], "C": [1.45, 1.46], "Ru": [2.19], "surface Ru": [2.37]}, "height_over_the_clean_face's_outermost_heavy_atom_ang": 2.4, "binding_energy_eV": {"r²SCAN": 285.1, "RPBE": 285.08, "PBEsol": 285.14}, "shifts": [{"from": "free Ru(EtCp)2's C bonded to H, 2 C and Ru (the mean of 4 such atoms, at 289.77 eV in r²SCAN)", "eV": {"r²SCAN": 0.38, "RPBE": 0.25, "PBEsol": 0.42}, "initial-state_part_in_r²SCAN_eV": 2.5, "final-state_part_in_r²SCAN_eV": -2.12}], "in_r²SCAN": {"bader_charge_without_and_with_the_hole_e": [-0.2, -1.23], "species'_gain_of_bader_electrons_with_the_hole": 0.69, "range_of_the_like_atoms'_initial-state_shifts_from_this_one_eV": [0.0, 0.1], "correction_for_the_hole's_images_already_included_eV": -0.01}}, {"line": "C 1s", "atom": "C5", "which_is": "C in C14H17Ru, bonded to H, 2 C and Ru", "atoms_like_it_with_itself": 5, "bond_lengths_ang": {"H": [1.08], "C": [1.43, 1.43], "Ru": [2.17]}, "height_over_the_clean_face's_outermost_heavy_atom_ang": 6.0, "doubt": "With a hole in every cell the work function is under 2 eV, so the species probably draws too many electrons. In one such test, putting the holes twice as far apart cut those by 30%, and the line by 0.11 eV. The hole draws much of an electron from the slab, although it lies over 4 Å above the surface. That state may be weak in a spectrum, whose main line would then lie higher.", "binding_energy_eV": {"r²SCAN": 285.39, "RPBE": 285.3, "PBEsol": 285.35}, "shifts": [{"from": "free Ru(EtCp)2's C bonded to H, 2 C and Ru (the mean of 4 such atoms, at 289.87 eV in r²SCAN)", "eV": {"r²SCAN": 0.57, "RPBE": 0.37, "PBEsol": 0.52}, "initial-state_part_in_r²SCAN_eV": 2.18, "final-state_part_in_r²SCAN_eV": -1.61}], "in_r²SCAN": {"bader_charge_without_and_with_the_hole_e": [-0.15, -1.23], "species'_gain_of_bader_electrons_with_the_hole": 0.75, "range_of_the_like_atoms'_initial-state_shifts_from_this_one_eV": [-0.09, 0.25], "correction_for_the_hole's_images_already_included_eV": -0.09}}, {"line": "C 1s", "atom": "C6", "which_is": "C in C14H17Ru, bonded to 3 C and Ru", "atoms_like_it_with_itself": 1, "bond_lengths_ang": {"C": [1.43, 1.43, 1.5], "Ru": [2.17]}, "height_over_the_clean_face's_outermost_heavy_atom_ang": 5.8, "doubt": "With a hole in every cell the work function is under 2 eV, so the species probably draws too many electrons. In one such test, putting the holes twice as far apart cut those by 30%, and the line by 0.11 eV. The hole draws much of an electron from the slab, although it lies over 4 Å above the surface. That state may be weak in a spectrum, whose main line would then lie higher.", "binding_energy_eV": {"r²SCAN": 285.5, "RPBE": 285.42, "PBEsol": 285.5}, "shifts": [{"from": "free Ru(EtCp)2's C bonded to 3 C and Ru", "eV": {"r²SCAN": 0.59, "RPBE": 0.4, "PBEsol": 0.55}, "initial-state_part_in_r²SCAN_eV": 2.21, "final-state_part_in_r²SCAN_eV": -1.62}], "in_r²SCAN": {"bader_charge_without_and_with_the_hole_e": [-0.05, -1.19], "species'_gain_of_bader_electrons_with_the_hole": 0.74, "correction_for_the_hole's_images_already_included_eV": -0.08}}, {"line": "C 1s", "atom": "C7", "which_is": "C in C14H17Ru, bonded to 3 C and Ru", "atoms_like_it_with_itself": 1, "bond_lengths_ang": {"C": [1.44, 1.45, 1.5], "Ru": [2.18]}, "height_over_the_clean_face's_outermost_heavy_atom_ang": 2.7, "binding_energy_eV": {"r²SCAN": 285.36, "RPBE": 285.3, "PBEsol": 285.4}, "shifts": [{"from": "free Ru(EtCp)2's C bonded to 3 C and Ru", "eV": {"r²SCAN": 0.45, "RPBE": 0.28, "PBEsol": 0.45}, "initial-state_part_in_r²SCAN_eV": 2.58, "final-state_part_in_r²SCAN_eV": -2.13}], "in_r²SCAN": {"bader_charge_without_and_with_the_hole_e": [-0.14, -1.17], "species'_gain_of_bader_electrons_with_the_hole": 0.7, "correction_for_the_hole's_images_already_included_eV": -0.02}}, {"line": "C 1s", "atom": "C8", "which_is": "C in C14H17Ru, bonded to 2 H and 2 C", "atoms_like_it_with_itself": 2, "bond_lengths_ang": {"H": [1.09, 1.1], "C": [1.5, 1.52]}, "height_over_the_clean_face's_outermost_heavy_atom_ang": 5.6, "doubt": "With a hole in every cell the work function is under 2 eV, so the species probably draws too many electrons. In one such test, putting the holes twice as far apart cut those by 30%, and the line by 0.11 eV. The hole draws much of an electron from the slab, although it lies over 4 Å above the surface. That state may be weak in a spectrum, whose main line would then lie higher.", "binding_energy_eV": {"r²SCAN": 286.24, "RPBE": 286.17, "PBEsol": 286.13}, "shifts": [{"from": "free Ru(EtCp)2's C bonded to 2 H and 2 C", "eV": {"r²SCAN": 0.86, "RPBE": 0.68, "PBEsol": 0.83}, "initial-state_part_in_r²SCAN_eV": 1.95, "final-state_part_in_r²SCAN_eV": -1.09}], "in_r²SCAN": {"bader_charge_without_and_with_the_hole_e": [0.05, -1.08], "species'_gain_of_bader_electrons_with_the_hole": 0.64, "range_of_the_like_atoms'_initial-state_shifts_from_this_one_eV": [0.0, 0.14], "correction_for_the_hole's_images_already_included_eV": -0.13}}, {"line": "C 1s", "atom": "C9", "which_is": "C in C14H17Ru, bonded to 3 H and C", "atoms_like_it_with_itself": 1, "bond_lengths_ang": {"H": [1.09, 1.09, 1.09], "C": [1.52]}, "height_over_the_clean_face's_outermost_heavy_atom_ang": 5.3, "doubt": "With a hole in every cell the work function is under 2 eV, so the species probably draws too many electrons. In one such test, putting the holes twice as far apart cut those by 30%, and the line by 0.11 eV. The hole draws much of an electron from the slab, although it lies over 4 Å above the surface. That state may be weak in a spectrum, whose main line would then lie higher.", "binding_energy_eV": {"r²SCAN": 285.98, "RPBE": 285.91, "PBEsol": 285.84}, "shifts": [{"from": "free Ru(EtCp)2's C bonded to 3 H and C", "eV": {"r²SCAN": 0.75, "RPBE": 0.56, "PBEsol": 0.73}, "initial-state_part_in_r²SCAN_eV": 1.85, "final-state_part_in_r²SCAN_eV": -1.1}], "in_r²SCAN": {"bader_charge_without_and_with_the_hole_e": [0.03, -1.12], "species'_gain_of_bader_electrons_with_the_hole": 0.64, "correction_for_the_hole's_images_already_included_eV": -0.1}}, {"line": "Ru 3d5/2", "atom": "Ru10", "which_is": "surface Ru bonded to H and 9 Ru, and to C of the species", "atoms_like_it_with_itself": 2, "bond_lengths_ang": {"H": [1.89], "Ru": "2.58 to 2.81", "species C": [2.16]}, "height_over_the_clean_face's_outermost_heavy_atom_ang": 0.1, "binding_energy_eV": {"r²SCAN": 279.8, "RPBE": 279.81, "PBEsol": 279.81}, "shifts": [{"from": "the substrate's own line", "eV": {"r²SCAN": -0.2, "RPBE": -0.18, "PBEsol": -0.18}, "initial-state_part_in_r²SCAN_eV": -0.18, "final-state_part_in_r²SCAN_eV": -0.02}], "in_r²SCAN": {"bader_charge_without_and_with_the_hole_e": [0.17, -0.15], "correction_for_the_hole's_images_already_included_eV": 0.0}}, {"line": "Ru 3d5/2", "atom": "Ru11", "which_is": "surface Ru bonded to H and 9 Ru", "atoms_like_it_with_itself": 2, "bond_lengths_ang": {"H": [1.87], "Ru": "2.56 to 2.81"}, "height_over_the_clean_face's_outermost_heavy_atom_ang": 0.0, "binding_energy_eV": {"r²SCAN": 279.65, "RPBE": 279.66, "PBEsol": 279.67}, "shifts": [{"from": "the substrate's own line", "eV": {"r²SCAN": -0.34, "RPBE": -0.34, "PBEsol": -0.33}, "initial-state_part_in_r²SCAN_eV": -0.28, "final-state_part_in_r²SCAN_eV": -0.06}], "in_r²SCAN": {"bader_charge_without_and_with_the_hole_e": [0.0, -0.28], "correction_for_the_hole's_images_already_included_eV": 0.0}}, {"line": "Ru 3d5/2", "atom": "Ru12", "which_is": "surface Ru bonded to 9 Ru, and to 2 C of the species", "atoms_like_it_with_itself": 2, "bond_lengths_ang": {"Ru": "2.58 to 2.77", "species C": [2.37, 2.62]}, "height_over_the_clean_face's_outermost_heavy_atom_ang": 0.0, "binding_energy_eV": {"r²SCAN": 279.66, "RPBE": 279.68, "PBEsol": 279.71}, "shifts": [{"from": "the substrate's own line", "eV": {"r²SCAN": -0.34, "RPBE": -0.32, "PBEsol": -0.28}, "initial-state_part_in_r²SCAN_eV": -0.29, "final-state_part_in_r²SCAN_eV": -0.05}], "in_r²SCAN": {"bader_charge_without_and_with_the_hole_e": [0.05, -0.23], "correction_for_the_hole's_images_already_included_eV": 0.0}}], "agreement_of_the_functionals": {"shifts_whose_sign_they_agree_on": 12, "shifts_whose_sign_they_disagree_on": 0, "other_shifts_within_0.1_eV_of_zero_in_one_or_more": 1, "their_mean_span": "0.16 eV, or 31% of the shifts' mean size"}, "clean_face's_top_atoms'_binding_energies_in_r²SCAN_eV": ["Ru bonded to 9 Ru, 0.0 Å deep: 279.65", "Ru bonded to 12 Ru, 2.0 Å deep: 280.16"], "structure": {"about": "In Å, with z along the outward normal. The atoms with lines are numbered, and the rest of the species and the slab's nearest atoms follow.", "cell_ang": [[10.788, 0.0, 0.0], [-5.394, 9.343, 0.0], [0.0, 0.0, 23.0]], "atoms": ["Ru1 0.00 0.00 0.00", "C2 -3.96 0.35 -2.38", "C3 0.80 0.32 -2.04", "C4 -0.45 1.07 -1.86", "C5 0.99 -0.79 1.77", "C6 0.33 1.44 1.60", "C7 -1.52 0.13 -1.56", "C8 0.40 2.92 1.43", "C9 -0.93 3.57 1.06", "Ru10 -3.09 1.20 -4.17", "Ru11 -1.66 3.62 -4.21", "Ru12 -0.32 1.24 -4.21", "C -0.95 -1.20 -1.59", "C -2.93 0.50 -1.24", "C 0.48 -1.10 -1.84", "H -1.48 -2.11 -1.38", "H -3.25 -0.09 -0.37", "H -2.94 1.55 -0.93", "H -4.88 0.87 -2.06", "H -4.27 -0.76 -2.32", "H -0.52 2.14 -1.76", "H 1.79 0.75 -1.98", "H 1.19 -1.90 -1.73", "C 1.45 0.54 1.52", "C -0.82 0.64 1.90", "C -0.41 -0.73 2.00", "H 2.47 0.83 1.29", "H 0.76 3.36 2.37", "H 1.15 3.15 0.67", "H -1.67 3.44 1.84", "H -1.33 3.15 0.14", "H -0.80 4.65 0.90", "H -1.83 1.01 2.02", "H -1.06 -1.57 2.21", "H 1.60 -1.68 1.76", "H -2.99 2.81 -3.18", "Ru -4.35 -1.10 -4.20", "Ru -5.74 1.25 -4.22", "Ru 2.41 1.25 -4.23", "Ru 1.03 -1.12 -4.20", "Ru -3.00 4.35 -6.27", "Ru -4.35 2.01 -6.27", "Ru -1.66 2.02 -6.28", "Ru -0.31 4.36 -6.28", "Ru -3.00 -0.32 -6.27", "Ru -0.31 -0.32 -6.28", "Ru 1.04 2.02 -6.28", "Ru -0.33 5.89 -4.22", "Ru -2.99 5.91 -4.23", "Ru -1.65 -1.13 -4.21", "Ru -4.37 3.62 -4.21", "Ru 1.05 3.60 -4.23", "Ru -5.71 5.86 -4.24", "Ru -1.66 8.22 -4.23", "Ru 2.38 5.88 -4.22"]}, "run_times": ["the ground state of a slab in VASP, in PBEsol and then RPBE and then r²SCAN (97 atoms): 1,196 s on 16 vCPUs (AMD EPYC).", "a core hole of a slab in VASP, in PBEsol and then RPBE and then r²SCAN, 12 runs (97 atoms): 1,432 to 3,276 s each on 16 vCPUs (AMD EPYC, Intel Xeon)."]}